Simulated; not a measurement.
{"formula": "Ba6PdN", "space_group": "C2/m", "property": "electric field gradients and quadrupole couplings", "method": {"name": "r²SCAN+rVV10", "program": "dft", "known_error": "These runs use the DFT code's usual PAW data, as the ground state did."}, "notes": ["The gradients are for atoms at rest. Vzz is the tensor's principal value of largest size. A coupling is the size of eQVzz/h, for the isotope's tabulated quadrupole moment Q (Stone, IAEA, INDC(NDS)-0833, 2021). A site's number counts its element's sites in the structure's order.", "The gradients are those of the magnetic state, whose order, uneven filling of the orbitals or slight distortion can give a site a gradient or an asymmetry that the structure's symmetry forbids. Where it makes a site's atoms differ, the largest is given. An NQR line leaves out the hyperfine field of that order, which would split it.", "The remaining notes are on the crystal's structure and ground state.", "r²SCAN+rVV10 can give a metal moments that are too large, or that the real one lacks, and can choose the wrong order."], "caution": "Some of these results are doubtful; see the notes after them.", "values": {"sites": {"Ba1": {"Vzz_1e21_V_per_m2": -21.5, "asymmetry": 0.15, "isotope": "137Ba", "quadrupole_coupling_size_MHz": 123, "highest_NQR_line_MHz": 61.5}, "Ba2": {"Vzz_1e21_V_per_m2": -10.8, "asymmetry": 0.41, "isotope": "137Ba", "quadrupole_coupling_size_MHz": 61.5, "highest_NQR_line_MHz": 31.6}, "Pd": {"Vzz_1e21_V_per_m2": null}, "N": {"Vzz_1e21_V_per_m2": -0.33, "asymmetry": 0.72, "Vzz_axis": "along c", "isotope": "14N", "quadrupole_coupling_size_MHz": 0.161, "highest_NQR_line_MHz": 0.15}}}, "structure": {"cell": {"a": 7.7, "b": 13.415, "c": 7.391, "beta": 109.06}, "sites": [["Ba", "4i", 0.2561, 0, 0.7091], ["Ba", "8j", 0.2085, 0.356, 0.7424], ["Pd", "2a", 0, 0, 0], ["N", "2d", 0, 0.5, 0.5]], "relaxed_in": "r²SCAN+rVV10", "starting_structure": "a calculated one from the Alexandria database"}, "ground_state": {"method": "r²SCAN+rVV10", "program": "dft", "energy_above_hull_meV_per_atom": null, "magnetic_order": "ferromagnetic", "kind_of_order_is_decided_in_this_method": false}, "notes_on_the_results": {"notes": ["In 10²¹ V/m², Vzz comes out as −7.01 (asymmetry 0.64) at Pd. That isn't given as a value, since it's what is left of large parts that cancel, on which our codes have disagreed.", "At Ba1 and Ba2, a coarser mesh of k-points may change the gradient by up to a quarter, or by 0.04 × 10²¹ V/m² where it is small.", "The remaining notes are on the crystal's structure and ground state.", "The magnetic order is undecided, since no order with opposed spins was tried.", "We don't give the energy above the hull, which is in doubt."]}, "run_times": {"this_property": ["r²SCAN+rVV10 single point with electric field gradients (8 atoms, 1,080 k-points, spin-polarised): 3.2 min on 16 vCPUs (Intel Xeon).", "r²SCAN+rVV10 single point with electric field gradients on a coarser k-mesh as a check (8 atoms, 576 k-points, spin-polarised): 4.1 min on 16 vCPUs (Intel Xeon).", "Together these used 1.9 vCPU-hours."]}}